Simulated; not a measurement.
{"formula": "C11H8BrN3O", "space_group": "P-1", "property": "band gap", "method": {"name": "HSE06, without phonons or spin–orbit coupling, but for the values that name the coupling", "program": "dft", "known_error": ""}, "notes": ["HSE06's band edges were sought on its k-mesh, at points where the ground state's bands lie at or near their edges, and where its own levels pointed to a narrower gap. So a place that symmetry doesn't fix is usually taken from those bands, and is only rough.", "Coordinates of k are in the reciprocal axes of the conventional cell."], "structure": {"cell": {"a": 7.086, "b": 7.292, "c": 9.699, "alpha": 92.24, "beta": 95.92, "gamma": 89.86}, "sites": [["C", "2i", 0.0939, 0.0479, 0.3311], ["C", "2i", 0.1022, 0.026, 0.1883], ["C", "2i", 0.2069, 0.3377, 0.3248], ["C", "2i", 0.2147, 0.3154, 0.1825], ["C", "2i", 0.2677, 0.5171, 0.3956], ["C", "2i", 0.2836, 0.6323, 0.7733], ["C", "2i", 0.3028, 0.6608, 0.6331], ["C", "2i", 0.3186, 0.7705, 0.8747], ["C", "2i", 0.3626, 0.8347, 0.5986], ["C", "2i", 0.3741, 0.9428, 0.8375], ["C", "2i", 0.3969, 0.9735, 0.6999], ["H", "2i", 0.0437, 0.9374, 0.3897], ["H", "2i", 0.0581, 0.8984, 0.1332], ["H", "2i", 0.2171, 0.3976, 0.5708], ["H", "2i", 0.2646, 0.4266, 0.1248], ["H", "2i", 0.3012, 0.7435, 0.9818], ["H", "2i", 0.3789, 0.8582, 0.4915], ["H", "2i", 0.3964, 0.0521, 0.9162], ["H", "2i", 0.4414, 0.1076, 0.6714], ["O", "2i", 0.3181, 0.6452, 0.3298], ["N", "2i", 0.1455, 0.2041, 0.3997], ["N", "2i", 0.1615, 0.1597, 0.1134], ["N", "2i", 0.2605, 0.5183, 0.5354], ["Br", "2i", 0.2071, 0.3991, 0.8286]], "relaxed_in": "r²SCAN+rVV10", "starting_structure": "a measured one from the Crystallography Open Database"}, "values": {"band_gap_eV": 3.39, "gap_type": "indirect", "valence_top_at": "Γ", "conduction_bottom_at": "near k = (0.23, 0.03, 0.38)", "least_direct_gap_eV": 3.42, "least_direct_gap_at": "Γ", "band_gap_with_spin_orbit_eV": 3.39}, "ground_state": {"method": "r²SCAN+rVV10", "program": "dft", "energy_above_hull_meV_per_atom": 291, "band_gap_eV": 2.62, "magnetic_order": "none"}, "notes_on_the_results": {"notes": ["Spin–orbit coupling doesn't change the gap in r²SCAN on this structure, and so is taken not to change HSE06's.", "The remaining notes are on the crystal's structure and ground state.", "Its volume ends 5% smaller than in the measured structure from which it began. The calculation leaves out thermal and zero-point expansion."]}, "run_times": {"this_property": ["HSE06 single point with band energies (48 atoms, 24 k-points, bands at 5 k-points): 45 s on 32 vCPUs (Intel Xeon).", "r²SCAN single point, 2 runs (48 atoms): 10 s (24 k-points) and 28 s (80 k-points) on 16 vCPUs (Intel Xeon).", "r²SCAN single point with band energies, 2 runs (48 atoms, 24 k-points): 12 s (bands at 22 k-points) and 14 s (bands at 89 k-points) on 16 vCPUs.", "r²SCAN+SOC single point with band energies (48 atoms, 24 k-points, with a search for the band edges over many further k-points): 38 s on 16 vCPUs (Intel Xeon).", "Together these used 51 vCPU-minutes.", "Of these, the runs added for a study of the band edges with spin–orbit coupling (methods run: r²SCAN, r²SCAN+SOC) used 27 vCPU-minutes.", "A calculation may also rest on runs that weren't added for it."]}}